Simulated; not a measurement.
{"material": "amorphous Lu₀.₆Ta₀.₄O₁.₁₆N₀.₅ on GaN", "family": "amorphous insulators on GaN and silicon carbide", "design": {"channel": "GaN", "host": "Lu", "guest": "Ta", "share": 0.4, "nitrogen": 0.3}, "what": "one periodic stack of amorphous Lu₀.₆Ta₀.₄O₁.₁₆N₀.₅ and GaN(0001), with two interfaces", "formula": "Ga120Lu24Ta16H18N142O52", "method": "Quenched from the melt with the learned potential PET-MAD, and partly relaxed in r²SCAN with the channel's inner planes held. The barriers use this stack's line-up, HSE06 edges for the channel, and dielectric-dependent PBE0 edges for the vibrating glass. The channel is two mirrored halves, whose backs are capped with hydrogen and face each other across a gap.", "check_against_measurements": {"summary": "Barriers for holes were compared with 18 photoemission values from three groups, mostly of simple oxides on GaN. A change of insulator within one group's values was 0.63 eV off, against 1.03 eV for predicting no change, but among the metal oxides alone it was hardly better than predicting no change. Barriers for electrons failed the same check (1.6 eV off, no better than no change), and oxynitrides, the interface's own dipole and the other properties are unchecked.", "properties": {"barrier for holes": {"bar": "missed, with an error in a change of 0.63 eV, where 0.5 was allowed and predicting no change gives 1.03", "least_change_taken_as_resolved": "0.65 eV"}}, "failed": {"barrier for electrons": "an error in a change of 1.63 eV, against a bar of 0.50 and 1.60 for predicting no change"}}, "known_limit": "Against 12 measured cases on GaN and SiC, ten of this method's conduction edges were within about 0.8 eV, as often high as low. MgO's was about 3 eV too low, and that of an oxide of Al and Ti 1.5 eV too high. So a change in the barrier for electrons between insulators was no better than predicting none.", "caveats": ["By our own rule, a cell is partly crystallised if its cations' strongest Bragg peak is over half a perfect crystal's. Glassy ones have 0.15 to 0.4 of it, and some lie between.", "The hybrid's gaps of these glasses can miss those of real films by about 2 eV either way. Silica's is 9.9 eV against a measured 8.9 (Afanas'ev and Stesmans, 2000), and MgO's barriers on GaN are 2.3 eV for holes and 0.1 for electrons, against a measured 1.2 and 2.8 (Supardan and colleagues, 2019)."], "quench_ps": 13.8, "partly_crystallised": false, "strongest_bragg_peak_of_the_cations": 0.266, "barriers_ev": {"electrons": 0.726, "holes": 0.228}, "r2scan_gap_at_one_k_point_ev": 1.954, "largest_force_left_ev_angstrom": 0.052, "structure_from_learned_potential": {"lattice_angstrom": [[9.567, 5.524, 0.0], [-9.567, 5.524, 0.0], [0.0, 0.0, 45.456]], "sites_fractional": [["Ga", 0.9983, 0.5007, 0.6155], ["Ga", 0.1623, 0.8317, 0.6215], ["Ga", 0.9978, 0.0007, 0.6139], ["Ga", 0.166, 0.3349, 0.6158], ["Ga", 0.3329, 0.6706, 0.6197], ["Ga", 0.3323, 0.1674, 0.6091], ["Ga", 0.4991, 0.5053, 0.6173], ["Ga", 0.6696, 0.8356, 0.618], ["Ga", 0.5013, 0.0046, 0.6223], ["Ga", 0.666, 0.3352, 0.6156], ["Ga", 0.8362, 0.6704, 0.6147], ["Ga", 0.8268, 0.1674, 0.6147], ["N", 0.1677, 0.6707, 0.6038], ["N", 0.3313, 0.9981, 0.6052], ["N", 0.1667, 0.1695, 0.6015], ["N", 0.3323, 0.5041, 0.6037], ["N", 0.4993, 0.8372, 0.6051], ["N", 0.4982, 0.3373, 0.6026], ["N", 0.666, 0.6675, 0.6026], ["N", 0.8311, 0.0019, 0.6018], ["N", 0.6586, 0.1657, 0.6024], ["N", 0.8326, 0.5006, 0.602], ["N", 0.0047, 0.8364, 0.6023], ["N", 0.9994, 0.3341, 0.6024], ["Ga", 0.1677, 0.6679, 0.5608], ["Ga", 0.3333, 0.9966, 0.5605], ["Ga", 0.1653, 0.1671, 0.5584], ["Ga", 0.3336, 0.5016, 0.5604], ["Ga", 0.4999, 0.834, 0.5616], ["Ga", 0.5016, 0.3358, 0.5591], ["Ga", 0.6665, 0.6674, 0.56], ["Ga", 0.8319, 0.9995, 0.5595], ["Ga", 0.6645, 0.1654, 0.56], ["Ga", 0.8337, 0.5001, 0.5594], ["Ga", 0.0017, 0.8334, 0.5598], ["Ga", 0.9998, 0.3335, 0.5596], ["N", 0.0, 0.5, 0.546], ["N", 0.1667, 0.8333, 0.546], ["N", 0.0, 0.0, 0.546], ["N", 0.1667, 0.3333, 0.546], ["N", 0.3333, 0.6667, 0.546], ["N", 0.3333, 0.1667, 0.546], ["N", 0.5, 0.5, 0.546], ["N", 0.6667, 0.8333, 0.546], ["N", 0.5, 0.0, 0.546], ["N", 0.6667, 0.3333, 0.546], ["N", 0.8333, 0.6667, 0.546], ["N", 0.8333, 0.1667, 0.546], ["Ga", 0.0, 0.5, 0.503], ["Ga", 0.1667, 0.8333, 0.503], ["Ga", 0.0, 0.0, 0.503], ["Ga", 0.1667, 0.3333, 0.503], ["Ga", 0.3333, 0.6667, 0.503], ["Ga", 0.3333, 0.1667, 0.503], ["Ga", 0.5, 0.5, 0.503], ["Ga", 0.6667, 0.8333, 0.503], ["Ga", 0.5, 0.0, 0.503], ["Ga", 0.6667, 0.3333, 0.503], ["Ga", 0.8333, 0.6667, 0.503], ["Ga", 0.8333, 0.1667, 0.503], ["N", 0.1667, 0.6667, 0.4889], ["N", 0.3333, 1.0, 0.4889], ["N", 0.1667, 0.1667, 0.4889], ["N", 0.3333, 0.5, 0.4889], ["N", 0.5, 0.8333, 0.4889], ["N", 0.5, 0.3333, 0.4889], ["N", 0.6667, 0.6667, 0.4889], ["N", 0.8333, 1.0, 0.4889], ["N", 0.6667, 0.1667, 0.4889], ["N", 0.8333, 0.5, 0.4889], ["N", 0.0, 0.8333, 0.4889], ["N", 1.0, 0.3333, 0.4889], ["Ga", 0.1667, 0.6667, 0.4458], ["Ga", 0.3333, 1.0, 0.4458], ["Ga", 0.1667, 0.1667, 0.4458], ["Ga", 0.3333, 0.5, 0.4458], ["Ga", 0.5, 0.8333, 0.4458], ["Ga", 0.5, 0.3333, 0.4458], ["Ga", 0.6667, 0.6667, 0.4458], ["Ga", 0.8333, 1.0, 0.4458], ["Ga", 0.6667, 0.1667, 0.4458], ["Ga", 0.8333, 0.5, 0.4458], ["Ga", 0.0, 0.8333, 0.4458], ["Ga", 1.0, 0.3333, 0.4458], ["N", 0.0, 0.5, 0.4318], ["N", 0.1667, 0.8333, 0.4318], ["N", 0.0, 0.0, 0.4318], ["N", 0.1667, 0.3333, 0.4318], ["N", 0.3333, 0.6667, 0.4318], ["N", 0.3333, 0.1667, 0.4318], ["N", 0.5, 0.5, 0.4318], ["N", 0.6667, 0.8333, 0.4318], ["N", 0.5, 0.0, 0.4318], ["N", 0.6667, 0.3333, 0.4318], ["N", 0.8333, 0.6667, 0.4318], ["N", 0.8333, 0.1667, 0.4318], ["Ga", 0.0, 0.5, 0.3887], ["Ga", 0.1667, 0.8333, 0.3887], ["Ga", 0.0, 0.0, 0.3887], ["Ga", 0.1667, 0.3333, 0.3887], ["Ga", 0.3333, 0.6667, 0.3887], ["Ga", 0.3333, 0.1667, 0.3887], ["Ga", 0.5, 0.5, 0.3887], ["Ga", 0.6667, 0.8333, 0.3887], ["Ga", 0.5, 0.0, 0.3887], ["Ga", 0.6667, 0.3333, 0.3887], ["Ga", 0.8333, 0.6667, 0.3887], ["Ga", 0.8333, 0.1667, 0.3887], ["N", 0.1667, 0.6667, 0.3746], ["N", 0.3333, 1.0, 0.3746], ["N", 0.1667, 0.1667, 0.3746], ["N", 0.3333, 0.5, 0.3746], ["N", 0.5, 0.8333, 0.3746], ["N", 0.5, 0.3333, 0.3746], ["N", 0.6667, 0.6667, 0.3746], ["N", 0.8333, 1.0, 0.3746], ["N", 0.6667, 0.1667, 0.3746], ["N", 0.8333, 0.5, 0.3746], ["N", 0.0, 0.8333, 0.3746], ["N", 1.0, 0.3333, 0.3746], ["H", 0.3333, 1.0, 0.3522], ["H", 0.1667, 0.1667, 0.3522], ["H", 0.3333, 0.5, 0.3522], ["H", 0.5, 0.8333, 0.3522], ["H", 0.6667, 0.6667, 0.3522], ["H", 0.6667, 0.1667, 0.3522], ["H", 0.8333, 0.5, 0.3522], ["H", 0.0, 0.8333, 0.3522], ["H", 1.0, 0.3333, 0.3522], ["Ga", 0.997, 0.4967, 0.0078], ["Ga", 0.1639, 0.8302, 0.0016], ["Ga", 0.9952, 0.999, 0.0004], ["Ga", 0.1663, 0.3318, 0.9977], ["Ga", 0.3309, 0.664, 0.0004], ["Ga", 0.3339, 0.1656, 0.0004], ["Ga", 0.4989, 0.4953, 0.0002], ["Ga", 0.6594, 0.8269, 0.0013], ["Ga", 0.4978, 0.9967, 0.9968], ["Ga", 0.6664, 0.3295, 0.0007], ["Ga", 0.8316, 0.6654, 0.9975], ["Ga", 0.8313, 0.1608, 0.0004], ["N", 0.1643, 0.6636, 0.0151], ["N", 0.3338, 0.9982, 0.0136], ["N", 0.1641, 0.1647, 0.0136], ["N", 0.3314, 0.497, 0.0137], ["N", 0.4953, 0.8327, 0.0142], ["N", 0.4995, 0.3296, 0.0148], ["N", 0.6649, 0.662, 0.0145], ["N", 0.8289, 0.9944, 0.0147], ["N", 0.6639, 0.161, 0.0137], ["N", 0.8321, 0.5003, 0.0148], ["N", 0.9965, 0.8316, 0.0137], ["N", 0.9998, 0.3301, 0.0138], ["Ga", 0.1682, 0.6679, 0.0583], ["Ga", 0.3349, 0.0006, 0.0567], ["Ga", 0.1665, 0.1664, 0.0568], ["Ga", 0.3334, 0.4994, 0.0567], ["Ga", 0.4998, 0.8343, 0.0569], ["Ga", 0.4997, 0.333, 0.0574], ["Ga", 0.6666, 0.6659, 0.057], ["Ga", 0.8328, 0.9988, 0.0574], ["Ga", 0.6655, 0.1651, 0.0567], ["Ga", 0.8314, 0.5006, 0.058], ["Ga", 0.9988, 0.8329, 0.0568], ["Ga", 0.0005, 0.3311, 0.0577], ["N", 0.0, 0.5, 0.0712], ["N", 0.1667, 0.8333, 0.0712], ["N", 0.0, 0.0, 0.0712], ["N", 0.1667, 0.3333, 0.0712], ["N", 0.3333, 0.6667, 0.0712], ["N", 0.3333, 0.1667, 0.0712], ["N", 0.5, 0.5, 0.0712], ["N", 0.6667, 0.8333, 0.0712], ["N", 0.5, 0.0, 0.0712], ["N", 0.6667, 0.3333, 0.0712], ["N", 0.8333, 0.6667, 0.0712], ["N", 0.8333, 0.1667, 0.0712], ["Ga", 0.0, 0.5, 0.1143], ["Ga", 0.1667, 0.8333, 0.1143], ["Ga", 0.0, 0.0, 0.1143], ["Ga", 0.1667, 0.3333, 0.1143], ["Ga", 0.3333, 0.6667, 0.1143], ["Ga", 0.3333, 0.1667, 0.1143], ["Ga", 0.5, 0.5, 0.1143], ["Ga", 0.6667, 0.8333, 0.1143], ["Ga", 0.5, 0.0, 0.1143], ["Ga", 0.6667, 0.3333, 0.1143], ["Ga", 0.8333, 0.6667, 0.1143], ["Ga", 0.8333, 0.1667, 0.1143], ["N", 0.1667, 0.6667, 0.1284], ["N", 0.3333, 1.0, 0.1284], ["N", 0.1667, 0.1667, 0.1284], ["N", 0.3333, 0.5, 0.1284], ["N", 0.5, 0.8333, 0.1284], ["N", 0.5, 0.3333, 0.1284], ["N", 0.6667, 0.6667, 0.1284], ["N", 0.8333, 1.0, 0.1284], ["N", 0.6667, 0.1667, 0.1284], ["N", 0.8333, 0.5, 0.1284], ["N", 0.0, 0.8333, 0.1284], ["N", 1.0, 0.3333, 0.1284], ["Ga", 0.1667, 0.6667, 0.1714], ["Ga", 0.3333, 1.0, 0.1714], ["Ga", 0.1667, 0.1667, 0.1714], ["Ga", 0.3333, 0.5, 0.1714], ["Ga", 0.5, 0.8333, 0.1714], ["Ga", 0.5, 0.3333, 0.1714], ["Ga", 0.6667, 0.6667, 0.1714], ["Ga", 0.8333, 1.0, 0.1714], ["Ga", 0.6667, 0.1667, 0.1714], ["Ga", 0.8333, 0.5, 0.1714], ["Ga", 0.0, 0.8333, 0.1714], ["Ga", 1.0, 0.3333, 0.1714], ["N", 0.0, 0.5, 0.1855], ["N", 0.1667, 0.8333, 0.1855], ["N", 0.0, 0.0, 0.1855], ["N", 0.1667, 0.3333, 0.1855], ["N", 0.3333, 0.6667, 0.1855], ["N", 0.3333, 0.1667, 0.1855], ["N", 0.5, 0.5, 0.1855], ["N", 0.6667, 0.8333, 0.1855], ["N", 0.5, 0.0, 0.1855], ["N", 0.6667, 0.3333, 0.1855], ["N", 0.8333, 0.6667, 0.1855], ["N", 0.8333, 0.1667, 0.1855], ["Ga", 0.0, 0.5, 0.2285], ["Ga", 0.1667, 0.8333, 0.2285], ["Ga", 0.0, 0.0, 0.2285], ["Ga", 0.1667, 0.3333, 0.2285], ["Ga", 0.3333, 0.6667, 0.2285], ["Ga", 0.3333, 0.1667, 0.2285], ["Ga", 0.5, 0.5, 0.2285], ["Ga", 0.6667, 0.8333, 0.2285], ["Ga", 0.5, 0.0, 0.2285], ["Ga", 0.6667, 0.3333, 0.2285], ["Ga", 0.8333, 0.6667, 0.2285], ["Ga", 0.8333, 0.1667, 0.2285], ["N", 0.1667, 0.6667, 0.2426], ["N", 0.3333, 1.0, 0.2426], ["N", 0.1667, 0.1667, 0.2426], ["N", 0.3333, 0.5, 0.2426], ["N", 0.5, 0.8333, 0.2426], ["N", 0.5, 0.3333, 0.2426], ["N", 0.6667, 0.6667, 0.2426], ["N", 0.8333, 1.0, 0.2426], ["N", 0.6667, 0.1667, 0.2426], ["N", 0.8333, 0.5, 0.2426], ["N", 0.0, 0.8333, 0.2426], ["N", 1.0, 0.3333, 0.2426], ["H", 0.3333, 1.0, 0.2651], ["H", 0.1667, 0.1667, 0.2651], ["H", 0.3333, 0.5, 0.2651], ["H", 0.5, 0.8333, 0.2651], ["H", 0.6667, 0.6667, 0.2651], ["H", 0.6667, 0.1667, 0.2651], ["H", 0.8333, 0.5, 0.2651], ["H", 0.0, 0.8333, 0.2651], ["H", 1.0, 0.3333, 0.2651], ["O", 0.7829, 0.9891, 0.9079], ["Ta", 0.7756, 0.7673, 0.8692], ["Lu", 0.9726, 0.1651, 0.6766], ["O", 0.0915, 0.7576, 0.8491], ["Ta", 0.1591, 0.7272, 0.7529], ["O", 0.9023, 0.9112, 0.8386], ["N", 0.8146, 0.6562, 0.956], ["O", 0.4932, 0.1236, 0.7277], ["O", 0.6589, 0.5634, 0.7568], ["O", 0.1685, 0.8284, 0.9614], ["O", 0.836, 0.1508, 0.9606], ["O", 0.4094, 0.5959, 0.7818], ["O", 0.1463, 0.5617, 0.7637], ["N", 0.8266, 0.121, 0.8268], ["N", 0.1005, 0.2663, 0.7403], ["N", 0.325, 0.6637, 0.6632], ["Ta", 0.4729, 0.6873, 0.8197], ["N", 0.6774, 0.1887, 0.8837], ["Lu", 0.268, 0.5719, 0.8759], ["O", 0.9112, 0.3159, 0.9141], ["Ta", 0.0471, 0.7218, 0.888], ["O", 0.0102, 0.5134, 0.6562], ["O", 0.8493, 0.2044, 0.7102], ["Lu", 0.9807, 0.1725, 0.9255], ["Lu", 0.3156, 0.4649, 0.6832], ["O", 0.3849, 0.3441, 0.7169], ["N", 0.4299, 0.539, 0.8463], ["Lu", 0.2058, 0.4057, 0.78], ["Lu", 0.1529, 0.9852, 0.9393], ["O", 0.1847, 0.1533, 0.91], ["N", 0.6167, 0.8973, 0.7283], ["Lu", 0.6085, 0.9522, 0.8817], ["O", 0.6422, 0.8304, 0.8496], ["O", 0.8741, 0.5376, 0.8939], ["Ta", 0.0239, 0.2584, 0.8375], ["O", 0.7986, 0.4474, 0.7746], ["Lu", 0.2939, 0.8855, 0.8271], ["O", 0.4562, 0.2873, 0.8525], ["Ta", 0.6649, 0.4806, 0.9409], ["O", 0.1533, 0.4887, 0.7045], ["Lu", 0.5359, 0.3213, 0.7501], ["N", 0.3551, 0.4597, 0.9033], ["O", 0.3229, 0.6694, 0.9603], ["Ta", 0.335, 0.2261, 0.812], ["Lu", 0.6822, 0.5275, 0.6778], ["N", 0.683, 0.339, 0.9596], ["Ta", 0.7673, 0.9383, 0.8122], ["O", 0.0229, 0.1626, 0.872], ["Lu", 0.1, 0.0225, 0.8685], ["O", 0.8184, 0.1816, 0.6545], ["O", 0.167, 0.3163, 0.6566], ["Lu", 0.9865, 0.392, 0.7338], ["O", 0.7498, 0.1515, 0.7616], ["O", 0.5093, 0.3806, 0.7967], ["O", 0.4966, 0.5043, 0.6584], ["O", 0.5683, 0.3803, 0.9049], ["Lu", 0.7904, 0.2761, 0.7996], ["O", 0.2071, 0.905, 0.9013], ["N", 0.1731, 0.3246, 0.956], ["O", 0.8476, 0.681, 0.6547], ["Ta", 0.8597, 0.37, 0.8796], ["Lu", 0.8035, 0.8325, 0.9357], ["O", 0.323, 0.1627, 0.959], ["Lu", 0.9707, 0.8591, 0.6833], ["O", 0.2367, 0.046, 0.8314], ["N", 0.1575, 0.8205, 0.6645], ["O", 0.2948, 0.8619, 0.7786], ["O", 0.8068, 0.6991, 0.7114], ["Lu", 0.3325, 0.989, 0.6941], ["N", 0.712, 0.5918, 0.8538], ["Ta", 0.1494, 0.6445, 0.68], ["O", 0.2778, 0.8017, 0.7179], ["Lu", 0.5214, 0.0066, 0.7665], ["O", 0.7474, 0.3637, 0.8391], ["N", 0.6393, 0.67, 0.9021], ["N", 0.5038, 0.0169, 0.6648], ["O", 0.3244, 0.7081, 0.8353], ["Ta", 0.803, 0.037, 0.7365], ["Lu", 0.4723, 0.6466, 0.9354], ["Ta", 0.3128, 0.3171, 0.9355], ["O", 0.6746, 0.711, 0.8042], ["O", 0.6772, 0.8365, 0.6578], ["Lu", 0.6885, 0.174, 0.9365], ["O", 0.4993, 0.9988, 0.9548], ["Lu", 0.6807, 0.2139, 0.6853], ["O", 0.9068, 0.9974, 0.7088], ["Ta", 0.5237, 0.4922, 0.8781], ["O", 0.9839, 0.9981, 0.9581], ["N", 0.538, 0.1399, 0.8071], ["Ta", 0.5594, 0.1907, 0.8489], ["Ta", 0.2182, 0.1901, 0.7332], ["O", 0.1691, 0.0321, 0.7083], ["O", 0.0088, 0.3423, 0.7968], ["N", 0.5791, 0.8778, 0.7958], ["Lu", 0.6125, 0.7316, 0.7605], ["O", 0.4365, 0.7692, 0.9011], ["N", 0.2037, 0.2846, 0.8197], ["Ta", 0.8267, 0.5781, 0.7382], ["O", 0.0131, 0.6076, 0.7182], ["O", 0.9964, 0.7272, 0.7642], ["Lu", 0.7099, 0.5371, 0.8075], ["O", 0.0006, 0.0143, 0.6536], ["O", 0.4505, 0.993, 0.8591], ["Lu", 0.5297, 0.8449, 0.6815], ["O", 0.6353, 0.8011, 0.9614], ["N", 0.0312, 0.4131, 0.8579], ["O", 0.1554, 0.6461, 0.9032], ["N", 0.2961, 0.1821, 0.7693], ["O", 0.6609, 0.3491, 0.6556], ["N", 0.7244, 0.4126, 0.7157], ["Lu", 0.3174, 0.8204, 0.9329], ["N", 0.9446, 0.8314, 0.8949], ["O", 0.8305, 0.9441, 0.7707], ["N", 0.4926, 0.4682, 0.958]]}, "structure_after_r2scan": {"lattice_angstrom": [[9.567, 5.524, 0.0], [-9.567, 5.524, 0.0], [0.0, 0.0, 45.456]], "sites_fractional": [["Ga", 0.9997, 0.5012, 0.6157], ["Ga", 0.1633, 0.8316, 0.622], ["Ga", 0.9985, 0.0004, 0.6144], ["Ga", 0.1674, 0.3351, 0.6157], ["Ga", 0.3345, 0.6708, 0.6202], ["Ga", 0.3332, 0.1678, 0.6095], ["Ga", 0.5006, 0.5056, 0.6177], ["Ga", 0.6704, 0.8361, 0.6183], ["Ga", 0.503, 0.0052, 0.6227], ["Ga", 0.6675, 0.3358, 0.616], ["Ga", 0.8372, 0.671, 0.6152], ["Ga", 0.8276, 0.1681, 0.6148], ["N", 0.169, 0.6709, 0.6039], ["N", 0.3324, 0.9986, 0.6053], ["N", 0.1673, 0.1692, 0.6015], ["N", 0.3339, 0.5043, 0.6037], ["N", 0.5005, 0.8376, 0.605], ["N", 0.4993, 0.3376, 0.6028], ["N", 0.6671, 0.6682, 0.6028], ["N", 0.8324, 0.0025, 0.6019], ["N", 0.66, 0.1668, 0.6025], ["N", 0.834, 0.5014, 0.6021], ["N", 0.0054, 0.8366, 0.6025], ["N", 0.0007, 0.3346, 0.6024], ["Ga", 0.168, 0.668, 0.5611], ["Ga", 0.3333, 0.9964, 0.5609], ["Ga", 0.1654, 0.1671, 0.5587], ["Ga", 0.3339, 0.5019, 0.5606], ["Ga", 0.4999, 0.8341, 0.5618], ["Ga", 0.5017, 0.336, 0.5594], ["Ga", 0.6667, 0.6675, 0.5602], ["Ga", 0.832, 0.9995, 0.5597], ["Ga", 0.6645, 0.1655, 0.5602], ["Ga", 0.8339, 0.5004, 0.5597], ["Ga", 0.0018, 0.8333, 0.5601], ["Ga", 0.9999, 0.3337, 0.5598], ["N", 0.0, 0.5, 0.546], ["N", 0.1667, 0.8333, 0.546], ["N", 0.0, 0.0, 0.546], ["N", 0.1667, 0.3333, 0.546], ["N", 0.3333, 0.6667, 0.546], ["N", 0.3333, 0.1667, 0.546], ["N", 0.5, 0.5, 0.546], ["N", 0.6667, 0.8333, 0.546], ["N", 0.5, 0.0, 0.546], ["N", 0.6667, 0.3333, 0.546], ["N", 0.8333, 0.6667, 0.546], ["N", 0.8333, 0.1667, 0.546], ["Ga", 0.0, 0.5, 0.503], ["Ga", 0.1667, 0.8333, 0.503], ["Ga", 0.0, 0.0, 0.503], ["Ga", 0.1667, 0.3333, 0.503], ["Ga", 0.3333, 0.6667, 0.503], ["Ga", 0.3333, 0.1667, 0.503], ["Ga", 0.5, 0.5, 0.503], ["Ga", 0.6667, 0.8333, 0.503], ["Ga", 0.5, 0.0, 0.503], ["Ga", 0.6667, 0.3333, 0.503], ["Ga", 0.8333, 0.6667, 0.503], ["Ga", 0.8333, 0.1667, 0.503], ["N", 0.1667, 0.6667, 0.4889], ["N", 0.3333, 1.0, 0.4889], ["N", 0.1667, 0.1667, 0.4889], ["N", 0.3333, 0.5, 0.4889], ["N", 0.5, 0.8333, 0.4889], ["N", 0.5, 0.3333, 0.4889], ["N", 0.6667, 0.6667, 0.4889], ["N", 0.8333, 1.0, 0.4889], ["N", 0.6667, 0.1667, 0.4889], ["N", 0.8333, 0.5, 0.4889], ["N", 0.0, 0.8333, 0.4889], ["N", 1.0, 0.3333, 0.4889], ["Ga", 0.1667, 0.6667, 0.4458], ["Ga", 0.3333, 1.0, 0.4458], ["Ga", 0.1667, 0.1667, 0.4458], ["Ga", 0.3333, 0.5, 0.4458], ["Ga", 0.5, 0.8333, 0.4458], ["Ga", 0.5, 0.3333, 0.4458], ["Ga", 0.6667, 0.6667, 0.4458], ["Ga", 0.8333, 1.0, 0.4458], ["Ga", 0.6667, 0.1667, 0.4458], ["Ga", 0.8333, 0.5, 0.4458], ["Ga", 0.0, 0.8333, 0.4458], ["Ga", 1.0, 0.3333, 0.4458], ["N", 0.0, 0.5, 0.4318], ["N", 0.1667, 0.8333, 0.4318], ["N", 0.0, 0.0, 0.4318], ["N", 0.1667, 0.3333, 0.4318], ["N", 0.3333, 0.6667, 0.4318], ["N", 0.3333, 0.1667, 0.4318], ["N", 0.5, 0.5, 0.4318], ["N", 0.6667, 0.8333, 0.4318], ["N", 0.5, 0.0, 0.4318], ["N", 0.6667, 0.3333, 0.4318], ["N", 0.8333, 0.6667, 0.4318], ["N", 0.8333, 0.1667, 0.4318], ["Ga", 0.0, 0.5, 0.3887], ["Ga", 0.1667, 0.8333, 0.3887], ["Ga", 0.0, 0.0, 0.3887], ["Ga", 0.1667, 0.3333, 0.3887], ["Ga", 0.3333, 0.6667, 0.3887], ["Ga", 0.3333, 0.1667, 0.3887], ["Ga", 0.5, 0.5, 0.3887], ["Ga", 0.6667, 0.8333, 0.3887], ["Ga", 0.5, 0.0, 0.3887], ["Ga", 0.6667, 0.3333, 0.3887], ["Ga", 0.8333, 0.6667, 0.3887], ["Ga", 0.8333, 0.1667, 0.3887], ["N", 0.1667, 0.6667, 0.3746], ["N", 0.3333, 1.0, 0.3746], ["N", 0.1667, 0.1667, 0.3746], ["N", 0.3333, 0.5, 0.3746], ["N", 0.5, 0.8333, 0.3746], ["N", 0.5, 0.3333, 0.3746], ["N", 0.6667, 0.6667, 0.3746], ["N", 0.8333, 1.0, 0.3746], ["N", 0.6667, 0.1667, 0.3746], ["N", 0.8333, 0.5, 0.3746], ["N", 0.0, 0.8333, 0.3746], ["N", 1.0, 0.3333, 0.3746], ["H", 0.3333, 1.0, 0.3522], ["H", 0.1667, 0.1667, 0.3522], ["H", 0.3333, 0.5, 0.3522], ["H", 0.5, 0.8333, 0.3522], ["H", 0.6667, 0.6667, 0.3522], ["H", 0.6667, 0.1667, 0.3522], ["H", 0.8333, 0.5, 0.3522], ["H", 0.0, 0.8333, 0.3522], ["H", 1.0, 0.3333, 0.3522], ["Ga", 0.9989, 0.4975, 0.007], ["Ga", 0.1661, 0.8311, 0.0014], ["Ga", 0.9971, 0.9995, 0.0002], ["Ga", 0.1695, 0.3325, 0.9975], ["Ga", 0.3334, 0.6648, 0.0003], ["Ga", 0.3357, 0.1662, 0.0004], ["Ga", 0.5019, 0.4958, 0.9998], ["Ga", 0.6617, 0.8275, 0.0013], ["Ga", 0.4999, 0.9979, 0.9973], ["Ga", 0.6687, 0.3307, 0.0003], ["Ga", 0.8324, 0.6654, 0.9978], ["Ga", 0.8338, 0.162, 0.0008], ["N", 0.1665, 0.6643, 0.0149], ["N", 0.3356, 0.9992, 0.0139], ["N", 0.166, 0.1651, 0.0138], ["N", 0.3343, 0.4978, 0.0136], ["N", 0.4975, 0.8335, 0.0143], ["N", 0.5016, 0.3301, 0.0148], ["N", 0.6661, 0.6624, 0.0148], ["N", 0.831, 0.9951, 0.0148], ["N", 0.6663, 0.1626, 0.0139], ["N", 0.8342, 0.5006, 0.0149], ["N", 0.9985, 0.8322, 0.0137], ["N", 0.0029, 0.3316, 0.0139], ["Ga", 0.1683, 0.6678, 0.058], ["Ga", 0.335, 0.0008, 0.0567], ["Ga", 0.1667, 0.1665, 0.0566], ["Ga", 0.3337, 0.4994, 0.0565], ["Ga", 0.5, 0.8344, 0.0568], ["Ga", 0.5, 0.3331, 0.0571], ["Ga", 0.6665, 0.6658, 0.0569], ["Ga", 0.833, 0.9987, 0.0573], ["Ga", 0.6656, 0.1654, 0.0566], ["Ga", 0.8318, 0.5007, 0.0577], ["Ga", 0.9989, 0.833, 0.0566], ["Ga", 0.001, 0.3316, 0.0575], ["N", 0.0, 0.5, 0.0712], ["N", 0.1667, 0.8333, 0.0712], ["N", 0.0, 0.0, 0.0712], ["N", 0.1667, 0.3333, 0.0712], ["N", 0.3333, 0.6667, 0.0712], ["N", 0.3333, 0.1667, 0.0712], ["N", 0.5, 0.5, 0.0712], ["N", 0.6667, 0.8333, 0.0712], ["N", 0.5, 0.0, 0.0712], ["N", 0.6667, 0.3333, 0.0712], ["N", 0.8333, 0.6667, 0.0712], ["N", 0.8333, 0.1667, 0.0712], ["Ga", 0.0, 0.5, 0.1143], ["Ga", 0.1667, 0.8333, 0.1143], ["Ga", 0.0, 0.0, 0.1143], ["Ga", 0.1667, 0.3333, 0.1143], ["Ga", 0.3333, 0.6667, 0.1143], ["Ga", 0.3333, 0.1667, 0.1143], ["Ga", 0.5, 0.5, 0.1143], ["Ga", 0.6667, 0.8333, 0.1143], ["Ga", 0.5, 0.0, 0.1143], ["Ga", 0.6667, 0.3333, 0.1143], ["Ga", 0.8333, 0.6667, 0.1143], ["Ga", 0.8333, 0.1667, 0.1143], ["N", 0.1667, 0.6667, 0.1284], ["N", 0.3333, 1.0, 0.1284], ["N", 0.1667, 0.1667, 0.1284], ["N", 0.3333, 0.5, 0.1284], ["N", 0.5, 0.8333, 0.1284], ["N", 0.5, 0.3333, 0.1284], ["N", 0.6667, 0.6667, 0.1284], ["N", 0.8333, 1.0, 0.1284], ["N", 0.6667, 0.1667, 0.1284], ["N", 0.8333, 0.5, 0.1284], ["N", 0.0, 0.8333, 0.1284], ["N", 1.0, 0.3333, 0.1284], ["Ga", 0.1667, 0.6667, 0.1714], ["Ga", 0.3333, 1.0, 0.1714], ["Ga", 0.1667, 0.1667, 0.1714], ["Ga", 0.3333, 0.5, 0.1714], ["Ga", 0.5, 0.8333, 0.1714], ["Ga", 0.5, 0.3333, 0.1714], ["Ga", 0.6667, 0.6667, 0.1714], ["Ga", 0.8333, 1.0, 0.1714], ["Ga", 0.6667, 0.1667, 0.1714], ["Ga", 0.8333, 0.5, 0.1714], ["Ga", 0.0, 0.8333, 0.1714], ["Ga", 1.0, 0.3333, 0.1714], ["N", 0.0, 0.5, 0.1855], ["N", 0.1667, 0.8333, 0.1855], ["N", 0.0, 0.0, 0.1855], ["N", 0.1667, 0.3333, 0.1855], ["N", 0.3333, 0.6667, 0.1855], ["N", 0.3333, 0.1667, 0.1855], ["N", 0.5, 0.5, 0.1855], ["N", 0.6667, 0.8333, 0.1855], ["N", 0.5, 0.0, 0.1855], ["N", 0.6667, 0.3333, 0.1855], ["N", 0.8333, 0.6667, 0.1855], ["N", 0.8333, 0.1667, 0.1855], ["Ga", 0.0, 0.5, 0.2285], ["Ga", 0.1667, 0.8333, 0.2285], ["Ga", 0.0, 0.0, 0.2285], ["Ga", 0.1667, 0.3333, 0.2285], ["Ga", 0.3333, 0.6667, 0.2285], ["Ga", 0.3333, 0.1667, 0.2285], ["Ga", 0.5, 0.5, 0.2285], ["Ga", 0.6667, 0.8333, 0.2285], ["Ga", 0.5, 0.0, 0.2285], ["Ga", 0.6667, 0.3333, 0.2285], ["Ga", 0.8333, 0.6667, 0.2285], ["Ga", 0.8333, 0.1667, 0.2285], ["N", 0.1667, 0.6667, 0.2426], ["N", 0.3333, 1.0, 0.2426], ["N", 0.1667, 0.1667, 0.2426], ["N", 0.3333, 0.5, 0.2426], ["N", 0.5, 0.8333, 0.2426], ["N", 0.5, 0.3333, 0.2426], ["N", 0.6667, 0.6667, 0.2426], ["N", 0.8333, 1.0, 0.2426], ["N", 0.6667, 0.1667, 0.2426], ["N", 0.8333, 0.5, 0.2426], ["N", 0.0, 0.8333, 0.2426], ["N", 1.0, 0.3333, 0.2426], ["H", 0.3333, 1.0, 0.2651], ["H", 0.1667, 0.1667, 0.2651], ["H", 0.3333, 0.5, 0.2651], ["H", 0.5, 0.8333, 0.2651], ["H", 0.6667, 0.6667, 0.2651], ["H", 0.6667, 0.1667, 0.2651], ["H", 0.8333, 0.5, 0.2651], ["H", 0.0, 0.8333, 0.2651], ["H", 1.0, 0.3333, 0.2651], ["O", 0.7835, 0.9972, 0.9102], ["Ta", 0.7838, 0.7632, 0.8687], ["Lu", 0.9747, 0.1667, 0.6763], ["O", 0.1042, 0.7614, 0.8492], ["Ta", 0.1674, 0.7295, 0.7529], ["O", 0.9107, 0.9121, 0.8387], ["N", 0.8146, 0.6561, 0.9566], ["O", 0.4992, 0.1249, 0.7275], ["O", 0.662, 0.56, 0.757], ["O", 0.1752, 0.8325, 0.9616], ["O", 0.8437, 0.1581, 0.9613], ["O", 0.418, 0.5964, 0.7816], ["O", 0.1519, 0.5625, 0.7637], ["N", 0.8343, 0.1222, 0.8273], ["N", 0.0995, 0.2668, 0.7418], ["N", 0.3275, 0.6631, 0.6632], ["Ta", 0.4827, 0.6888, 0.8196], ["N", 0.6878, 0.1932, 0.8841], ["Lu", 0.2762, 0.5763, 0.8756], ["O", 0.9178, 0.3216, 0.9153], ["Ta", 0.0583, 0.7265, 0.8881], ["O", 0.0131, 0.5137, 0.6562], ["O", 0.8527, 0.2055, 0.7098], ["Lu", 0.9869, 0.1774, 0.9255], ["Lu", 0.3156, 0.4632, 0.6834], ["O", 0.3789, 0.3427, 0.7168], ["N", 0.4376, 0.5402, 0.8461], ["Lu", 0.2111, 0.4064, 0.7808], ["Lu", 0.1577, 0.9883, 0.939], ["O", 0.1934, 0.1572, 0.9096], ["N", 0.6249, 0.901, 0.7291], ["Lu", 0.6184, 0.9554, 0.8807], ["O", 0.6523, 0.83, 0.8496], ["O", 0.8824, 0.5421, 0.8956], ["Ta", 0.0301, 0.2613, 0.8388], ["O", 0.8179, 0.4577, 0.7751], ["Lu", 0.3086, 0.8905, 0.827], ["O", 0.4603, 0.2891, 0.8519], ["Ta", 0.672, 0.4823, 0.94], ["O", 0.1551, 0.4876, 0.7043], ["Lu", 0.5304, 0.3223, 0.7488], ["N", 0.3624, 0.4643, 0.9034], ["O", 0.3298, 0.6718, 0.9603], ["Ta", 0.3386, 0.2263, 0.8121], ["Lu", 0.6855, 0.5278, 0.6784], ["N", 0.6878, 0.3417, 0.9594], ["Ta", 0.7771, 0.9412, 0.8124], ["O", 0.0222, 0.1607, 0.8732], ["Lu", 0.1063, 0.027, 0.8677], ["O", 0.8197, 0.1825, 0.6544], ["O", 0.17, 0.3155, 0.6563], ["Lu", 0.9871, 0.3918, 0.7345], ["O", 0.7614, 0.1586, 0.7618], ["O", 0.5147, 0.3758, 0.796], ["O", 0.4986, 0.5034, 0.6587], ["O", 0.5635, 0.3747, 0.9051], ["Lu", 0.7994, 0.2796, 0.8004], ["O", 0.2159, 0.9067, 0.902], ["N", 0.1795, 0.3249, 0.956], ["O", 0.8485, 0.6827, 0.655], ["Ta", 0.869, 0.3755, 0.8805], ["Lu", 0.809, 0.8347, 0.9351], ["O", 0.3276, 0.1651, 0.9594], ["Lu", 0.9755, 0.8598, 0.6843], ["O", 0.2442, 0.0464, 0.8309], ["N", 0.1589, 0.8199, 0.6648], ["O", 0.3049, 0.863, 0.7784], ["O", 0.8085, 0.7002, 0.7123], ["Lu", 0.3347, 0.9872, 0.6948], ["N", 0.7184, 0.587, 0.854], ["Ta", 0.151, 0.644, 0.6803], ["O", 0.284, 0.7984, 0.7173], ["Lu", 0.5312, 0.0082, 0.767], ["O", 0.7563, 0.3656, 0.8398], ["N", 0.6477, 0.6715, 0.9017], ["N", 0.5053, 0.0167, 0.6649], ["O", 0.3374, 0.7137, 0.8359], ["Ta", 0.8114, 0.0412, 0.737], ["Lu", 0.4794, 0.6494, 0.935], ["Ta", 0.3199, 0.3205, 0.9351], ["O", 0.6843, 0.712, 0.8041], ["O", 0.6761, 0.8384, 0.6581], ["Lu", 0.6937, 0.1729, 0.9362], ["O", 0.5044, 0.0016, 0.9558], ["Lu", 0.6822, 0.2148, 0.6861], ["O", 0.9197, 0.0048, 0.7096], ["Ta", 0.5285, 0.4926, 0.8778], ["O", 0.9874, 0.9986, 0.9583], ["N", 0.5457, 0.1374, 0.8081], ["Ta", 0.5673, 0.1945, 0.8496], ["Ta", 0.212, 0.1862, 0.7337], ["O", 0.1718, 0.0269, 0.7092], ["O", 0.018, 0.3488, 0.799], ["N", 0.5882, 0.8801, 0.7966], ["Lu", 0.624, 0.7344, 0.7607], ["O", 0.4473, 0.7758, 0.9014], ["N", 0.2071, 0.2825, 0.8211], ["Ta", 0.8322, 0.5777, 0.7387], ["O", 0.0183, 0.6089, 0.718], ["O", 0.0063, 0.7338, 0.7629], ["Lu", 0.7141, 0.5338, 0.8075], ["O", 0.0031, 0.0134, 0.6539], ["O", 0.4567, 0.9989, 0.8609], ["Lu", 0.5293, 0.8448, 0.6824], ["O", 0.6418, 0.8027, 0.9617], ["N", 0.0422, 0.4177, 0.8595], ["O", 0.1645, 0.6493, 0.9038], ["N", 0.2964, 0.1851, 0.7692], ["O", 0.6632, 0.3496, 0.6559], ["N", 0.7288, 0.412, 0.7161], ["Lu", 0.3252, 0.8241, 0.9328], ["N", 0.9537, 0.8356, 0.895], ["O", 0.8404, 0.9483, 0.7709], ["N", 0.5002, 0.4695, 0.9578]]}, "definitions": "The barrier for holes is the channel's valence edge less the insulator's, and that for electrons is the insulator's conduction edge less the channel's. By our own rule, the glass's valence edge passes over one filled level for every 20 anions, which in oxides usually puts it 0.2 to 0.7 eV under the highest, and with nitrogen can put it further. Its conduction edge passes over up to as many empty levels that are spread over fewer than ten atoms.", "run_times": ["r²SCAN and HSE06 on the channel's crystal (4 atoms): 11 s on 16 vCPUs (Intel Xeon).", "melt, quench and vibrations of the glass with PET-MAD, 6 runs (106 atoms): 2,332 to 2,651 s each on 4 vCPUs (AMD EPYC).", "r²SCAN relaxation of the glass in the DFT code, 6 runs (106 atoms): 667 to 1,831 s each on 16 vCPUs (AMD EPYC, Intel Xeon).", "levels of the glass in the DFT code, once with HSE06 and twice with dielectric-dependent PBE0, 6 runs (106 atoms): 679 to 991 s each on 16 vCPUs (Intel Xeon).", "melt and quench of the insulator on the channel with PET-MAD, 10 runs (282 atoms): 724 to 1,543 s each on 16 vCPUs (AMD EPYC, Intel Xeon).", "r²SCAN relaxation of the stack in the DFT code, 10 runs (372 atoms): 419 to 1,287 s each on 16 vCPUs (Intel Xeon)."]}